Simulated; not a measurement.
{"formula": "TiCoAs", "space_group": "Pnma", "property": "plasma frequency and Fermi velocity", "method": {"name": "r²SCAN", "program": "The DFT code and BoltzTraP2 26.3.1", "known_error": "In our tests on 28 metals, its plasma frequencies missed the measured ones by 13% in the median and were mostly too high, most of all in the magnets Fe and FeSn, at 1.7 and 2.6 times the measured."}, "notes": ["BoltzTraP2 interpolated the bands from 1456 irreducible k-points. The sums over the Fermi surface are at 300 K, without spin–orbit coupling. The plasma frequency is Drude's, unscreened. All electrons are taken to have one mean free path λ, which isn't calculated. Correlations that make electrons heavier are left out.", "The remaining notes are on the crystal's structure and ground state.", "r²SCAN puts the magnetic metals Cr, Fe and Co too low in energy beside many of their compounds, so one that has been made can seem unstable, most of all where that element is among its competing phases."], "caution": "Some of these results are doubtful; see the notes after them.", "values": {"plasma_frequency_eV": 0.95, "rms_fermi_velocity_1e5_m_per_s": 1.7, "resistivity_times_mean_free_path_1e-16_ohm_m2": 103, "lowest_plasma_frequency_eV": 0.84, "highest_plasma_frequency_eV": 1.06, "resistivity_times_mean_free_path_along_best_axis_1e-16_ohm_m2": 86.0, "resistivity_times_mean_free_path_along_worst_axis_1e-16_ohm_m2": 119}, "structure": {"cell": {"a": 6.2, "b": 3.679, "c": 6.989}, "sites": [["Ti", "4c", 0.0242, 0.25, 0.1846], ["Co", "4c", 0.1362, 0.25, 0.5623], ["As", "4c", 0.2614, 0.25, 0.8803]], "relaxed_in": "r²SCAN", "starting_structure": "a calculated one from the Materials Cloud three-dimensional crystals database, as copied in the data set Massive Atomic Diversity"}, "ground_state": {"method": "r²SCAN", "program": "dft", "energy_above_hull_meV_per_atom": 95, "magnetic_order": "none"}, "notes_on_the_results": {"notes": ["The plasma frequency is 1.06 eV along b, 0.95 along c and 0.84 along a, with a root mean square of 0.95. On their own k-mesh, these sums have 0.16 states per eV and atom at the Fermi level.", "The resistivity times λ is 86.0 × 10⁻¹⁶ Ω m² along b, 112 along c and 119 along a, with a harmonic mean of 103.", "In this method it has few carriers, whose number rests on a slight overlap of the bands, so these figures are only rough.", "The remaining notes are on the crystal's structure and ground state.", "The crystal lies 95 meV per atom above another structure of this formula, one built by analogy with a form of TiCoSb, in space group F-43m."]}, "run_times": {"this_property": ["r²SCAN single point with band energies, 8 runs (12 atoms, 280 k-points): from 9 s (bands at 90 k-points) to 21 s (bands at 728 k-points) on 16 vCPUs (AMD EPYC), summing to 2.0 min.", "BoltzTraP2, band interpolation and Boltzmann transport, 4 runs (12 atoms): from 4 s (6 bands, 90 irreducible k-points) to 14 s (7 bands, 1,456 irreducible k-points) on 4 vCPUs (AMD EPYC), summing to 27 s.", "Together these used 35 vCPU-minutes."]}}